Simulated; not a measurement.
{"formula": "MgCuZn3", "space_group": "Cmcm", "property": "electric field gradients and quadrupole couplings", "method": {"name": "r²SCAN", "program": "dft", "known_error": "In our tests on 74 crystals, 83 quadrupole couplings of various elements lay typically 10% from the measured ones, and within 25% four times in five, though small ones can be far off."}, "notes": ["The gradients are for atoms at rest. Vzz is the tensor's principal value of largest size. A coupling is the size of eQVzz/h, for the isotope's tabulated quadrupole moment Q (Stone, IAEA, INDC(NDS)-0833, 2021). A site's number counts its element's sites in the structure's order."], "caution": "Some of these results are doubtful; see the notes after them.", "values": {"sites": {"Mg": {"Vzz_1e21_V_per_m2": 1.2, "asymmetry": 0.72, "isotope": "25Mg", "quadrupole_coupling_size_MHz": 5.75, "highest_NQR_line_MHz": 1.59}, "Cu": {"Vzz_1e21_V_per_m2": -3.13, "asymmetry": 0.89, "Vzz_axis": "along c (towards a neighbouring Cu)", "isotope": "63Cu", "quadrupole_coupling_size_MHz": 16.7, "highest_NQR_line_MHz": 9.37}, "Zn1": {"Vzz_1e21_V_per_m2": -4.26, "asymmetry": 0.11, "isotope": "67Zn", "quadrupole_coupling_size_MHz": 12.6, "highest_NQR_line_MHz": 3.76}, "Zn2": {"Vzz_1e21_V_per_m2": -5.25, "asymmetry": 0.22, "isotope": "67Zn", "quadrupole_coupling_size_MHz": 15.5, "highest_NQR_line_MHz": 4.6}}}, "structure": {"cell": {"a": 5.134, "b": 12.204, "c": 4.901}, "sites": [["Mg", "4c", 0, 0.4212, 0.25], ["Cu", "4a", 0, 0, 0], ["Zn", "4c", 0, 0.8227, 0.25], ["Zn", "8g", 0.2484, 0.6473, 0.25]], "relaxed_in": "r²SCAN", "starting_structure": "a calculated one from the Alexandria database"}, "ground_state": {"method": "r²SCAN", "program": "dft", "energy_above_hull_meV_per_atom": 86, "magnetic_order": "none"}, "notes_on_the_results": {"notes": ["By Löwdin's projections, Cu's d orbitals hold 9.82 electrons, and dxy + dx²−y² − (dxz + dyz)/2 − dz² is +0.01, with z along the axis of Vzz. These counts move charge from anions to cations, so they compare only between sites with like neighbours, and to about 0.03 electron. A positive imbalance makes Vzz more positive, but uneven p orbitals, which aren't counted, often outweigh it.", "At Mg, Zn1 and Zn2, a coarser mesh of k-points may change the gradient by up to a quarter, or by 0.04 × 10²¹ V/m² where it is small.", "Where the asymmetry is near 1, Vzz's sign and axis say little."]}, "run_times": {"this_property": ["r²SCAN single point with electric field gradients, 2 runs (10 atoms): 18 s (1,280 k-points) and 33 s (2,560 k-points) on 16 vCPUs (AMD EPYC).", "r²SCAN single point (10 atoms, 560 k-points): 43 s on 4 vCPUs (AMD EPYC).", "Together these used 16 vCPU-minutes."]}}